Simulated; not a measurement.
{"material": "amorphous Nb₀.₉Sc₀.₁O₂.₄ on GaN", "family": "amorphous insulators on GaN and silicon carbide", "design": {"channel": "GaN", "host": "Nb", "guest": "Sc", "share": 0.1, "nitrogen": 0}, "what": "one periodic stack of amorphous Nb₀.₉Sc₀.₁O₂.₄ and GaN(0001), with two interfaces", "formula": "Ga120Nb27Sc3H18N120O81", "method": "Quenched from the melt with the learned potential PET-MAD, and partly relaxed in r²SCAN with the channel's inner planes held. The barriers use this stack's line-up, HSE06 edges for the channel, and dielectric-dependent PBE0 edges for the vibrating glass. The channel is two mirrored halves, whose backs are capped with hydrogen and face each other across a gap.", "check_against_measurements": {"summary": "Barriers for holes were compared with 18 photoemission values from three groups, mostly of simple oxides on GaN. A change of insulator within one group's values was 0.63 eV off, against 1.03 eV for predicting no change, but among the metal oxides alone it was hardly better than predicting no change. Barriers for electrons failed the same check (1.6 eV off, no better than no change), and oxynitrides, the interface's own dipole and the other properties are unchecked.", "properties": {"barrier for holes": {"bar": "missed, with an error in a change of 0.63 eV, where 0.5 was allowed and predicting no change gives 1.03", "least_change_taken_as_resolved": "0.65 eV"}}, "failed": {"barrier for electrons": "an error in a change of 1.63 eV, against a bar of 0.50 and 1.60 for predicting no change"}}, "known_limit": "Against 12 measured cases on GaN and SiC, ten of this method's conduction edges were within about 0.8 eV, as often high as low. MgO's was about 3 eV too low, and that of an oxide of Al and Ti 1.5 eV too high. So a change in the barrier for electrons between insulators was no better than predicting none.", "caveats": ["By our own rule, a cell is partly crystallised if its cations' strongest Bragg peak is over half a perfect crystal's. Glassy ones have 0.15 to 0.4 of it, and some lie between.", "The hybrid's gaps of these glasses can miss those of real films by about 2 eV either way. Silica's is 9.9 eV against a measured 8.9 (Afanas'ev and Stesmans, 2000), and MgO's barriers on GaN are 2.3 eV for holes and 0.1 for electrons, against a measured 1.2 and 2.8 (Supardan and colleagues, 2019)."], "quench_ps": 13.8, "partly_crystallised": false, "strongest_bragg_peak_of_the_cations": 0.294, "barriers_ev": {"electrons": 0.724, "holes": 1.548}, "r2scan_gap_at_one_k_point_ev": 1.874, "largest_force_left_ev_angstrom": 0.133, "structure_from_learned_potential": {"lattice_angstrom": [[9.567, 5.524, 0.0], [-9.567, 5.524, 0.0], [0.0, 0.0, 50.186]], "sites_fractional": [["Ga", 0.0016, 0.5035, 0.5569], ["Ga", 0.1674, 0.836, 0.5576], ["Ga", 0.9975, 0.0043, 0.5612], ["Ga", 0.1699, 0.3366, 0.5599], ["Ga", 0.3302, 0.6664, 0.5607], ["Ga", 0.3351, 0.1686, 0.5602], ["Ga", 0.4996, 0.5013, 0.5595], ["Ga", 0.6661, 0.8337, 0.5583], ["Ga", 0.4998, 0.0038, 0.5582], ["Ga", 0.6669, 0.3377, 0.5576], ["Ga", 0.8312, 0.6692, 0.5595], ["Ga", 0.8306, 0.1659, 0.559], ["N", 0.169, 0.6696, 0.5454], ["N", 0.3333, 0.0022, 0.5458], ["N", 0.1661, 0.1673, 0.5475], ["N", 0.3346, 0.5041, 0.5464], ["N", 0.4975, 0.8335, 0.5473], ["N", 0.4995, 0.3361, 0.5457], ["N", 0.6656, 0.6669, 0.5459], ["N", 0.8322, 0.0006, 0.5459], ["N", 0.6668, 0.17, 0.546], ["N", 0.8348, 0.5049, 0.5453], ["N", 0.999, 0.8376, 0.5476], ["N", 0.0001, 0.3333, 0.5471], ["Ga", 0.1678, 0.6672, 0.507], ["Ga", 0.3336, 0.001, 0.5073], ["Ga", 0.1666, 0.1665, 0.5083], ["Ga", 0.3338, 0.5008, 0.5078], ["Ga", 0.4992, 0.8327, 0.5079], ["Ga", 0.4996, 0.3338, 0.5074], ["Ga", 0.6663, 0.666, 0.5074], ["Ga", 0.8336, 0.9999, 0.5075], ["Ga", 0.667, 0.1672, 0.5072], ["Ga", 0.8333, 0.501, 0.507], ["Ga", 0.9993, 0.8341, 0.508], ["Ga", 0.0003, 0.3329, 0.5077], ["N", 0.0, 0.5, 0.4946], ["N", 0.1667, 0.8333, 0.4946], ["N", 0.0, 0.0, 0.4946], ["N", 0.1667, 0.3333, 0.4946], ["N", 0.3333, 0.6667, 0.4946], ["N", 0.3333, 0.1667, 0.4946], ["N", 0.5, 0.5, 0.4946], ["N", 0.6667, 0.8333, 0.4946], ["N", 0.5, 0.0, 0.4946], ["N", 0.6667, 0.3333, 0.4946], ["N", 0.8333, 0.6667, 0.4946], ["N", 0.8333, 0.1667, 0.4946], ["Ga", 0.0, 0.5, 0.4556], ["Ga", 0.1667, 0.8333, 0.4556], ["Ga", 0.0, 0.0, 0.4556], ["Ga", 0.1667, 0.3333, 0.4556], ["Ga", 0.3333, 0.6667, 0.4556], ["Ga", 0.3333, 0.1667, 0.4556], ["Ga", 0.5, 0.5, 0.4556], ["Ga", 0.6667, 0.8333, 0.4556], ["Ga", 0.5, 0.0, 0.4556], ["Ga", 0.6667, 0.3333, 0.4556], ["Ga", 0.8333, 0.6667, 0.4556], ["Ga", 0.8333, 0.1667, 0.4556], ["N", 0.1667, 0.6667, 0.4428], ["N", 0.3333, 1.0, 0.4428], ["N", 0.1667, 0.1667, 0.4428], ["N", 0.3333, 0.5, 0.4428], ["N", 0.5, 0.8333, 0.4428], ["N", 0.5, 0.3333, 0.4428], ["N", 0.6667, 0.6667, 0.4428], ["N", 0.8333, 1.0, 0.4428], ["N", 0.6667, 0.1667, 0.4428], ["N", 0.8333, 0.5, 0.4428], ["N", 0.0, 0.8333, 0.4428], ["N", 1.0, 0.3333, 0.4428], ["Ga", 0.1667, 0.6667, 0.4038], ["Ga", 0.3333, 1.0, 0.4038], ["Ga", 0.1667, 0.1667, 0.4038], ["Ga", 0.3333, 0.5, 0.4038], ["Ga", 0.5, 0.8333, 0.4038], ["Ga", 0.5, 0.3333, 0.4038], ["Ga", 0.6667, 0.6667, 0.4038], ["Ga", 0.8333, 1.0, 0.4038], ["Ga", 0.6667, 0.1667, 0.4038], ["Ga", 0.8333, 0.5, 0.4038], ["Ga", 0.0, 0.8333, 0.4038], ["Ga", 1.0, 0.3333, 0.4038], ["N", 0.0, 0.5, 0.3911], ["N", 0.1667, 0.8333, 0.3911], ["N", 0.0, 0.0, 0.3911], ["N", 0.1667, 0.3333, 0.3911], ["N", 0.3333, 0.6667, 0.3911], ["N", 0.3333, 0.1667, 0.3911], ["N", 0.5, 0.5, 0.3911], ["N", 0.6667, 0.8333, 0.3911], ["N", 0.5, 0.0, 0.3911], ["N", 0.6667, 0.3333, 0.3911], ["N", 0.8333, 0.6667, 0.3911], ["N", 0.8333, 0.1667, 0.3911], ["Ga", 0.0, 0.5, 0.3521], ["Ga", 0.1667, 0.8333, 0.3521], ["Ga", 0.0, 0.0, 0.3521], ["Ga", 0.1667, 0.3333, 0.3521], ["Ga", 0.3333, 0.6667, 0.3521], ["Ga", 0.3333, 0.1667, 0.3521], ["Ga", 0.5, 0.5, 0.3521], ["Ga", 0.6667, 0.8333, 0.3521], ["Ga", 0.5, 0.0, 0.3521], ["Ga", 0.6667, 0.3333, 0.3521], ["Ga", 0.8333, 0.6667, 0.3521], ["Ga", 0.8333, 0.1667, 0.3521], ["N", 0.1667, 0.6667, 0.3393], ["N", 0.3333, 1.0, 0.3393], ["N", 0.1667, 0.1667, 0.3393], ["N", 0.3333, 0.5, 0.3393], ["N", 0.5, 0.8333, 0.3393], ["N", 0.5, 0.3333, 0.3393], ["N", 0.6667, 0.6667, 0.3393], ["N", 0.8333, 1.0, 0.3393], ["N", 0.6667, 0.1667, 0.3393], ["N", 0.8333, 0.5, 0.3393], ["N", 0.0, 0.8333, 0.3393], ["N", 1.0, 0.3333, 0.3393], ["H", 0.3333, 1.0, 0.319], ["H", 0.1667, 0.1667, 0.319], ["H", 0.3333, 0.5, 0.319], ["H", 0.5, 0.8333, 0.319], ["H", 0.6667, 0.6667, 0.319], ["H", 0.6667, 0.1667, 0.319], ["H", 0.8333, 0.5, 0.319], ["H", 0.0, 0.8333, 0.319], ["H", 1.0, 0.3333, 0.319], ["Ga", 0.0018, 0.5045, 0.001], ["Ga", 0.1618, 0.8355, 0.0002], ["Ga", 0.0004, 0.005, 0.0031], ["Ga", 0.1672, 0.3413, 0.9994], ["Ga", 0.332, 0.6729, 0.9987], ["Ga", 0.3337, 0.1765, 0.9998], ["Ga", 0.5016, 0.5084, 0.0014], ["Ga", 0.6617, 0.8359, 0.9998], ["Ga", 0.4985, 0.0053, 0.9992], ["Ga", 0.6704, 0.3472, 0.9977], ["Ga", 0.8329, 0.6752, 0.0036], ["Ga", 0.8338, 0.1677, 0.9995], ["N", 0.1678, 0.6723, 0.0128], ["N", 0.3308, 0.0063, 0.0112], ["N", 0.1678, 0.1757, 0.013], ["N", 0.3333, 0.5072, 0.0124], ["N", 0.4965, 0.8386, 0.013], ["N", 0.5039, 0.3404, 0.0126], ["N", 0.664, 0.673, 0.0143], ["N", 0.8292, 0.0003, 0.0131], ["N", 0.6677, 0.176, 0.0102], ["N", 0.8354, 0.5061, 0.0127], ["N", 0.0008, 0.8386, 0.0151], ["N", 0.9988, 0.3344, 0.0127], ["Ga", 0.1675, 0.6676, 0.0516], ["Ga", 0.333, 0.0007, 0.0511], ["Ga", 0.1675, 0.1686, 0.0519], ["Ga", 0.3331, 0.5013, 0.0515], ["Ga", 0.4992, 0.8335, 0.0515], ["Ga", 0.5012, 0.3342, 0.0515], ["Ga", 0.6659, 0.6678, 0.0525], ["Ga", 0.832, 0.9995, 0.0519], ["Ga", 0.6669, 0.1682, 0.0507], ["Ga", 0.8334, 0.4999, 0.0518], ["Ga", 0.0007, 0.8339, 0.0529], ["Ga", 0.0001, 0.3329, 0.0516], ["N", 0.0, 0.5, 0.0645], ["N", 0.1667, 0.8333, 0.0645], ["N", 0.0, 0.0, 0.0645], ["N", 0.1667, 0.3333, 0.0645], ["N", 0.3333, 0.6667, 0.0645], ["N", 0.3333, 0.1667, 0.0645], ["N", 0.5, 0.5, 0.0645], ["N", 0.6667, 0.8333, 0.0645], ["N", 0.5, 0.0, 0.0645], ["N", 0.6667, 0.3333, 0.0645], ["N", 0.8333, 0.6667, 0.0645], ["N", 0.8333, 0.1667, 0.0645], ["Ga", 0.0, 0.5, 0.1035], ["Ga", 0.1667, 0.8333, 0.1035], ["Ga", 0.0, 0.0, 0.1035], ["Ga", 0.1667, 0.3333, 0.1035], ["Ga", 0.3333, 0.6667, 0.1035], ["Ga", 0.3333, 0.1667, 0.1035], ["Ga", 0.5, 0.5, 0.1035], ["Ga", 0.6667, 0.8333, 0.1035], ["Ga", 0.5, 0.0, 0.1035], ["Ga", 0.6667, 0.3333, 0.1035], ["Ga", 0.8333, 0.6667, 0.1035], ["Ga", 0.8333, 0.1667, 0.1035], ["N", 0.1667, 0.6667, 0.1163], ["N", 0.3333, 1.0, 0.1163], ["N", 0.1667, 0.1667, 0.1163], ["N", 0.3333, 0.5, 0.1163], ["N", 0.5, 0.8333, 0.1163], ["N", 0.5, 0.3333, 0.1163], ["N", 0.6667, 0.6667, 0.1163], ["N", 0.8333, 1.0, 0.1163], ["N", 0.6667, 0.1667, 0.1163], ["N", 0.8333, 0.5, 0.1163], ["N", 0.0, 0.8333, 0.1163], ["N", 1.0, 0.3333, 0.1163], ["Ga", 0.1667, 0.6667, 0.1553], ["Ga", 0.3333, 1.0, 0.1553], ["Ga", 0.1667, 0.1667, 0.1553], ["Ga", 0.3333, 0.5, 0.1553], ["Ga", 0.5, 0.8333, 0.1553], ["Ga", 0.5, 0.3333, 0.1553], ["Ga", 0.6667, 0.6667, 0.1553], ["Ga", 0.8333, 1.0, 0.1553], ["Ga", 0.6667, 0.1667, 0.1553], ["Ga", 0.8333, 0.5, 0.1553], ["Ga", 0.0, 0.8333, 0.1553], ["Ga", 1.0, 0.3333, 0.1553], ["N", 0.0, 0.5, 0.168], ["N", 0.1667, 0.8333, 0.168], ["N", 0.0, 0.0, 0.168], ["N", 0.1667, 0.3333, 0.168], ["N", 0.3333, 0.6667, 0.168], ["N", 0.3333, 0.1667, 0.168], ["N", 0.5, 0.5, 0.168], ["N", 0.6667, 0.8333, 0.168], ["N", 0.5, 0.0, 0.168], ["N", 0.6667, 0.3333, 0.168], ["N", 0.8333, 0.6667, 0.168], ["N", 0.8333, 0.1667, 0.168], ["Ga", 0.0, 0.5, 0.207], ["Ga", 0.1667, 0.8333, 0.207], ["Ga", 0.0, 0.0, 0.207], ["Ga", 0.1667, 0.3333, 0.207], ["Ga", 0.3333, 0.6667, 0.207], ["Ga", 0.3333, 0.1667, 0.207], ["Ga", 0.5, 0.5, 0.207], ["Ga", 0.6667, 0.8333, 0.207], ["Ga", 0.5, 0.0, 0.207], ["Ga", 0.6667, 0.3333, 0.207], ["Ga", 0.8333, 0.6667, 0.207], ["Ga", 0.8333, 0.1667, 0.207], ["N", 0.1667, 0.6667, 0.2198], ["N", 0.3333, 1.0, 0.2198], ["N", 0.1667, 0.1667, 0.2198], ["N", 0.3333, 0.5, 0.2198], ["N", 0.5, 0.8333, 0.2198], ["N", 0.5, 0.3333, 0.2198], ["N", 0.6667, 0.6667, 0.2198], ["N", 0.8333, 1.0, 0.2198], ["N", 0.6667, 0.1667, 0.2198], ["N", 0.8333, 0.5, 0.2198], ["N", 0.0, 0.8333, 0.2198], ["N", 1.0, 0.3333, 0.2198], ["H", 0.3333, 1.0, 0.2401], ["H", 0.1667, 0.1667, 0.2401], ["H", 0.3333, 0.5, 0.2401], ["H", 0.5, 0.8333, 0.2401], ["H", 0.6667, 0.6667, 0.2401], ["H", 0.6667, 0.1667, 0.2401], ["H", 0.8333, 0.5, 0.2401], ["H", 0.0, 0.8333, 0.2401], ["H", 1.0, 0.3333, 0.2401], ["O", 0.7954, 0.8521, 0.6395], ["Nb", 0.642, 0.9286, 0.8787], ["O", 0.1615, 0.4881, 0.6444], ["O", 0.7435, 0.0121, 0.8434], ["O", 0.3514, 0.3579, 0.6396], ["O", 0.569, 0.12, 0.829], ["O", 0.8143, 0.7033, 0.9677], ["O", 0.8443, 0.0608, 0.7372], ["O", 0.0547, 0.3231, 0.7542], ["O", 0.0585, 0.4899, 0.7999], ["O", 0.9999, 0.9976, 0.8603], ["Nb", 0.7687, 0.9439, 0.7676], ["O", 0.7739, 0.2925, 0.7962], ["O", 0.4874, 0.9874, 0.9624], ["O", 0.5068, 0.0133, 0.5949], ["Nb", 0.704, 0.3722, 0.669], ["O", 0.6257, 0.2397, 0.6951], ["O", 0.2004, 0.3654, 0.5958], ["O", 0.5008, 0.5052, 0.5966], ["Nb", 0.7228, 0.1154, 0.8142], ["O", 0.8478, 0.138, 0.9636], ["O", 0.6385, 0.7584, 0.7575], ["O", 0.5589, 0.5387, 0.7985], ["Nb", 0.8654, 0.1061, 0.9282], ["O", 0.8447, 0.1869, 0.6887], ["O", 0.2169, 0.3393, 0.8035], ["Nb", 0.9139, 0.2477, 0.7225], ["Nb", 0.6619, 0.3749, 0.7264], ["O", 0.5605, 0.0411, 0.8771], ["O", 0.198, 0.3802, 0.9622], ["Sc", 0.4942, 0.329, 0.6168], ["O", 0.4536, 0.2063, 0.8886], ["Nb", 0.7119, 0.6478, 0.7766], ["Nb", 0.312, 0.4785, 0.6234], ["O", 0.8067, 0.3199, 0.7359], ["Nb", 0.9912, 0.3537, 0.6662], ["O", 0.2872, 0.5132, 0.9142], ["O", 0.0155, 0.6537, 0.6361], ["O", 0.5171, 0.5305, 0.9642], ["Nb", 0.3748, 0.6293, 0.8806], ["O", 0.3284, 0.6876, 0.9609], ["Sc", 0.3999, 0.4092, 0.8219], ["O", 0.9854, 0.7379, 0.8718], ["Nb", 0.9235, 0.8487, 0.8855], ["O", 0.548, 0.2078, 0.643], ["O", 0.5026, 0.2789, 0.7411], ["Nb", 0.1798, 0.7846, 0.8928], ["O", 0.0877, 0.8817, 0.9128], ["O", 0.9218, 0.9731, 0.9207], ["O", 0.6598, 0.008, 0.6391], ["Nb", 0.975, 0.1586, 0.8577], ["O", 0.6754, 0.4834, 0.6938], ["O", 0.3682, 0.1801, 0.5952], ["O", 0.0212, 0.493, 0.9652], ["O", 0.6869, 0.3689, 0.5939], ["Nb", 0.051, 0.3183, 0.7908], ["Nb", 0.8821, 0.4756, 0.8107], ["O", 0.0806, 0.6092, 0.915], ["O", 0.8402, 0.61, 0.7972], ["Nb", 0.8541, 0.0423, 0.6207], ["O", 0.5143, 0.4483, 0.9176], ["O", 0.8194, 0.6874, 0.9202], ["O", 0.8342, 0.3659, 0.6378], ["O", 0.9891, 0.3095, 0.9228], ["O", 0.85, 0.4611, 0.8443], ["O", 0.8113, 0.137, 0.5951], ["Nb", 0.6699, 0.5446, 0.9418], ["O", 0.3373, 0.857, 0.6399], ["O", 0.393, 0.2492, 0.8424], ["O", 0.4062, 0.4987, 0.8601], ["Nb", 0.3356, 0.3582, 0.9414], ["O", 0.674, 0.0008, 0.9204], ["O", 0.8971, 0.1221, 0.7901], ["O", 0.6915, 0.5085, 0.6387], ["O", 0.6366, 0.9724, 0.7886], ["Nb", 0.5119, 0.0257, 0.6307], ["O", 0.7434, 0.8158, 0.8796], ["O", 0.9642, 0.1933, 0.6434], ["O", 0.1046, 0.8086, 0.9647], ["Nb", 0.9814, 0.8443, 0.9463], ["O", 0.9745, 0.02, 0.5976], ["Nb", 0.4836, 0.8427, 0.9431], ["O", 0.0147, 0.9965, 0.9669], ["O", 0.241, 0.2402, 0.9148], ["O", 0.9397, 0.2555, 0.8302], ["O", 0.228, 0.6552, 0.8722], ["O", 0.1524, 0.2789, 0.8667], ["Sc", 0.3508, 0.311, 0.8803], ["O", 0.692, 0.4144, 0.9609], ["O", 0.0023, 0.5332, 0.5932], ["O", 0.8945, 0.4431, 0.682], ["Nb", 0.8467, 0.5084, 0.6148], ["O", 0.8123, 0.6585, 0.5969], ["O", 0.8543, 0.8524, 0.7835], ["Nb", 0.4433, 0.105, 0.8596], ["O", 0.3459, 0.2351, 0.9647], ["O", 0.5, 0.7844, 0.8581], ["Nb", 0.1139, 0.4882, 0.9351], ["O", 0.6162, 0.8277, 0.9637], ["O", 0.8565, 0.1241, 0.8867], ["Nb", 0.6709, 0.6942, 0.6211], ["O", 0.3247, 0.8501, 0.9155], ["O", 0.6737, 0.8195, 0.5948], ["O", 0.725, 0.5497, 0.7481], ["O", 0.4983, 0.6434, 0.6364], ["O", 0.2784, 0.9361, 0.865], ["O", 0.2995, 0.6497, 0.5982], ["Nb", 0.1865, 0.7126, 0.619], ["O", 0.5063, 0.7652, 0.9067], ["O", 0.0802, 0.3737, 0.6991], ["O", 0.1807, 0.828, 0.5942]]}, "structure_after_r2scan": {"lattice_angstrom": [[9.567, 5.524, 0.0], [-9.567, 5.524, 0.0], [0.0, 0.0, 50.186]], "sites_fractional": [["Ga", 0.9986, 0.5027, 0.5576], ["Ga", 0.1659, 0.8354, 0.5566], ["Ga", 0.9969, 0.0012, 0.5601], ["Ga", 0.1682, 0.3345, 0.5602], ["Ga", 0.3273, 0.6636, 0.5607], ["Ga", 0.3349, 0.167, 0.5599], ["Ga", 0.4981, 0.4993, 0.5593], ["Ga", 0.6657, 0.8324, 0.5588], ["Ga", 0.4987, 0.0014, 0.5579], ["Ga", 0.6665, 0.3374, 0.5579], ["Ga", 0.8297, 0.6674, 0.559], ["Ga", 0.8293, 0.1636, 0.5594], ["N", 0.1669, 0.668, 0.5455], ["N", 0.3329, 0.0008, 0.5455], ["N", 0.1657, 0.1663, 0.5474], ["N", 0.3324, 0.5021, 0.5466], ["N", 0.4961, 0.8307, 0.5474], ["N", 0.4989, 0.3351, 0.5456], ["N", 0.6637, 0.6657, 0.5459], ["N", 0.8312, 0.9991, 0.5457], ["N", 0.6661, 0.1688, 0.5463], ["N", 0.8334, 0.5038, 0.5452], ["N", 0.9974, 0.835, 0.5468], ["N", 0.9987, 0.3329, 0.5476], ["Ga", 0.1674, 0.6668, 0.5071], ["Ga", 0.3337, 0.001, 0.5071], ["Ga", 0.1667, 0.1666, 0.5082], ["Ga", 0.3335, 0.5006, 0.5078], ["Ga", 0.4991, 0.8322, 0.5079], ["Ga", 0.4997, 0.3338, 0.5074], ["Ga", 0.6661, 0.6662, 0.5074], ["Ga", 0.8333, 0.9998, 0.5074], ["Ga", 0.667, 0.1673, 0.5074], ["Ga", 0.8332, 0.5008, 0.507], ["Ga", 0.9989, 0.8337, 0.5076], ["Ga", 0.0001, 0.3329, 0.508], ["N", 0.0, 0.5, 0.4946], ["N", 0.1667, 0.8333, 0.4946], ["N", 0.0, 0.0, 0.4946], ["N", 0.1667, 0.3333, 0.4946], ["N", 0.3333, 0.6667, 0.4946], ["N", 0.3333, 0.1667, 0.4946], ["N", 0.5, 0.5, 0.4946], ["N", 0.6667, 0.8333, 0.4946], ["N", 0.5, 0.0, 0.4946], ["N", 0.6667, 0.3333, 0.4946], ["N", 0.8333, 0.6667, 0.4946], ["N", 0.8333, 0.1667, 0.4946], ["Ga", 0.0, 0.5, 0.4556], ["Ga", 0.1667, 0.8333, 0.4556], ["Ga", 0.0, 0.0, 0.4556], ["Ga", 0.1667, 0.3333, 0.4556], ["Ga", 0.3333, 0.6667, 0.4556], ["Ga", 0.3333, 0.1667, 0.4556], ["Ga", 0.5, 0.5, 0.4556], ["Ga", 0.6667, 0.8333, 0.4556], ["Ga", 0.5, 0.0, 0.4556], ["Ga", 0.6667, 0.3333, 0.4556], ["Ga", 0.8333, 0.6667, 0.4556], ["Ga", 0.8333, 0.1667, 0.4556], ["N", 0.1667, 0.6667, 0.4428], ["N", 0.3333, 1.0, 0.4428], ["N", 0.1667, 0.1667, 0.4428], ["N", 0.3333, 0.5, 0.4428], ["N", 0.5, 0.8333, 0.4428], ["N", 0.5, 0.3333, 0.4428], ["N", 0.6667, 0.6667, 0.4428], ["N", 0.8333, 1.0, 0.4428], ["N", 0.6667, 0.1667, 0.4428], ["N", 0.8333, 0.5, 0.4428], ["N", 0.0, 0.8333, 0.4428], ["N", 1.0, 0.3333, 0.4428], ["Ga", 0.1667, 0.6667, 0.4038], ["Ga", 0.3333, 1.0, 0.4038], ["Ga", 0.1667, 0.1667, 0.4038], ["Ga", 0.3333, 0.5, 0.4038], ["Ga", 0.5, 0.8333, 0.4038], ["Ga", 0.5, 0.3333, 0.4038], ["Ga", 0.6667, 0.6667, 0.4038], ["Ga", 0.8333, 1.0, 0.4038], ["Ga", 0.6667, 0.1667, 0.4038], ["Ga", 0.8333, 0.5, 0.4038], ["Ga", 0.0, 0.8333, 0.4038], ["Ga", 1.0, 0.3333, 0.4038], ["N", 0.0, 0.5, 0.3911], ["N", 0.1667, 0.8333, 0.3911], ["N", 0.0, 0.0, 0.3911], ["N", 0.1667, 0.3333, 0.3911], ["N", 0.3333, 0.6667, 0.3911], ["N", 0.3333, 0.1667, 0.3911], ["N", 0.5, 0.5, 0.3911], ["N", 0.6667, 0.8333, 0.3911], ["N", 0.5, 0.0, 0.3911], ["N", 0.6667, 0.3333, 0.3911], ["N", 0.8333, 0.6667, 0.3911], ["N", 0.8333, 0.1667, 0.3911], ["Ga", 0.0, 0.5, 0.3521], ["Ga", 0.1667, 0.8333, 0.3521], ["Ga", 0.0, 0.0, 0.3521], ["Ga", 0.1667, 0.3333, 0.3521], ["Ga", 0.3333, 0.6667, 0.3521], ["Ga", 0.3333, 0.1667, 0.3521], ["Ga", 0.5, 0.5, 0.3521], ["Ga", 0.6667, 0.8333, 0.3521], ["Ga", 0.5, 0.0, 0.3521], ["Ga", 0.6667, 0.3333, 0.3521], ["Ga", 0.8333, 0.6667, 0.3521], ["Ga", 0.8333, 0.1667, 0.3521], ["N", 0.1667, 0.6667, 0.3393], ["N", 0.3333, 1.0, 0.3393], ["N", 0.1667, 0.1667, 0.3393], ["N", 0.3333, 0.5, 0.3393], ["N", 0.5, 0.8333, 0.3393], ["N", 0.5, 0.3333, 0.3393], ["N", 0.6667, 0.6667, 0.3393], ["N", 0.8333, 1.0, 0.3393], ["N", 0.6667, 0.1667, 0.3393], ["N", 0.8333, 0.5, 0.3393], ["N", 0.0, 0.8333, 0.3393], ["N", 1.0, 0.3333, 0.3393], ["H", 0.3333, 1.0, 0.319], ["H", 0.1667, 0.1667, 0.319], ["H", 0.3333, 0.5, 0.319], ["H", 0.5, 0.8333, 0.319], ["H", 0.6667, 0.6667, 0.319], ["H", 0.6667, 0.1667, 0.319], ["H", 0.8333, 0.5, 0.319], ["H", 0.0, 0.8333, 0.319], ["H", 1.0, 0.3333, 0.319], ["Ga", 0.0048, 0.4974, 0.9999], ["Ga", 0.1656, 0.8333, 0.0009], ["Ga", 0.9969, 0.998, 0.0], ["Ga", 0.1703, 0.3337, 0.0002], ["Ga", 0.3339, 0.6659, 0.999], ["Ga", 0.3367, 0.1696, 0.001], ["Ga", 0.505, 0.5024, 0.0008], ["Ga", 0.6628, 0.8288, 0.0009], ["Ga", 0.501, 0.997, 0.9985], ["Ga", 0.6716, 0.3378, 0.9989], ["Ga", 0.835, 0.6688, 0.0032], ["Ga", 0.8355, 0.1624, 0.9997], ["N", 0.1686, 0.6672, 0.0124], ["N", 0.336, 0.0009, 0.0117], ["N", 0.1657, 0.1646, 0.0124], ["N", 0.337, 0.5015, 0.0126], ["N", 0.4973, 0.8322, 0.0134], ["N", 0.5064, 0.3359, 0.0132], ["N", 0.6672, 0.6663, 0.0142], ["N", 0.8303, 0.9949, 0.0133], ["N", 0.6684, 0.168, 0.0106], ["N", 0.839, 0.5007, 0.0125], ["N", 0.0013, 0.8359, 0.0141], ["N", 0.0015, 0.3289, 0.0129], ["Ga", 0.1673, 0.6667, 0.0515], ["Ga", 0.3342, 0.0001, 0.0513], ["Ga", 0.166, 0.1663, 0.0516], ["Ga", 0.334, 0.5008, 0.0516], ["Ga", 0.4992, 0.8331, 0.0517], ["Ga", 0.5015, 0.3342, 0.0518], ["Ga", 0.6662, 0.6668, 0.0525], ["Ga", 0.8329, 0.9991, 0.0518], ["Ga", 0.6667, 0.1668, 0.0508], ["Ga", 0.8341, 0.4995, 0.0517], ["Ga", 0.0004, 0.8344, 0.0524], ["Ga", 0.0002, 0.3324, 0.0517], ["N", 0.0, 0.5, 0.0645], ["N", 0.1667, 0.8333, 0.0645], ["N", 0.0, 0.0, 0.0645], ["N", 0.1667, 0.3333, 0.0645], ["N", 0.3333, 0.6667, 0.0645], ["N", 0.3333, 0.1667, 0.0645], ["N", 0.5, 0.5, 0.0645], ["N", 0.6667, 0.8333, 0.0645], ["N", 0.5, 0.0, 0.0645], ["N", 0.6667, 0.3333, 0.0645], ["N", 0.8333, 0.6667, 0.0645], ["N", 0.8333, 0.1667, 0.0645], ["Ga", 0.0, 0.5, 0.1035], ["Ga", 0.1667, 0.8333, 0.1035], ["Ga", 0.0, 0.0, 0.1035], ["Ga", 0.1667, 0.3333, 0.1035], ["Ga", 0.3333, 0.6667, 0.1035], ["Ga", 0.3333, 0.1667, 0.1035], ["Ga", 0.5, 0.5, 0.1035], ["Ga", 0.6667, 0.8333, 0.1035], ["Ga", 0.5, 0.0, 0.1035], ["Ga", 0.6667, 0.3333, 0.1035], ["Ga", 0.8333, 0.6667, 0.1035], ["Ga", 0.8333, 0.1667, 0.1035], ["N", 0.1667, 0.6667, 0.1163], ["N", 0.3333, 1.0, 0.1163], ["N", 0.1667, 0.1667, 0.1163], ["N", 0.3333, 0.5, 0.1163], ["N", 0.5, 0.8333, 0.1163], ["N", 0.5, 0.3333, 0.1163], ["N", 0.6667, 0.6667, 0.1163], ["N", 0.8333, 1.0, 0.1163], ["N", 0.6667, 0.1667, 0.1163], ["N", 0.8333, 0.5, 0.1163], ["N", 0.0, 0.8333, 0.1163], ["N", 1.0, 0.3333, 0.1163], ["Ga", 0.1667, 0.6667, 0.1553], ["Ga", 0.3333, 1.0, 0.1553], ["Ga", 0.1667, 0.1667, 0.1553], ["Ga", 0.3333, 0.5, 0.1553], ["Ga", 0.5, 0.8333, 0.1553], ["Ga", 0.5, 0.3333, 0.1553], ["Ga", 0.6667, 0.6667, 0.1553], ["Ga", 0.8333, 1.0, 0.1553], ["Ga", 0.6667, 0.1667, 0.1553], ["Ga", 0.8333, 0.5, 0.1553], ["Ga", 0.0, 0.8333, 0.1553], ["Ga", 1.0, 0.3333, 0.1553], ["N", 0.0, 0.5, 0.168], ["N", 0.1667, 0.8333, 0.168], ["N", 0.0, 0.0, 0.168], ["N", 0.1667, 0.3333, 0.168], ["N", 0.3333, 0.6667, 0.168], ["N", 0.3333, 0.1667, 0.168], ["N", 0.5, 0.5, 0.168], ["N", 0.6667, 0.8333, 0.168], ["N", 0.5, 0.0, 0.168], ["N", 0.6667, 0.3333, 0.168], ["N", 0.8333, 0.6667, 0.168], ["N", 0.8333, 0.1667, 0.168], ["Ga", 0.0, 0.5, 0.207], ["Ga", 0.1667, 0.8333, 0.207], ["Ga", 0.0, 0.0, 0.207], ["Ga", 0.1667, 0.3333, 0.207], ["Ga", 0.3333, 0.6667, 0.207], ["Ga", 0.3333, 0.1667, 0.207], ["Ga", 0.5, 0.5, 0.207], ["Ga", 0.6667, 0.8333, 0.207], ["Ga", 0.5, 0.0, 0.207], ["Ga", 0.6667, 0.3333, 0.207], ["Ga", 0.8333, 0.6667, 0.207], ["Ga", 0.8333, 0.1667, 0.207], ["N", 0.1667, 0.6667, 0.2198], ["N", 0.3333, 1.0, 0.2198], ["N", 0.1667, 0.1667, 0.2198], ["N", 0.3333, 0.5, 0.2198], ["N", 0.5, 0.8333, 0.2198], ["N", 0.5, 0.3333, 0.2198], ["N", 0.6667, 0.6667, 0.2198], ["N", 0.8333, 1.0, 0.2198], ["N", 0.6667, 0.1667, 0.2198], ["N", 0.8333, 0.5, 0.2198], ["N", 0.0, 0.8333, 0.2198], ["N", 1.0, 0.3333, 0.2198], ["H", 0.3333, 1.0, 0.2401], ["H", 0.1667, 0.1667, 0.2401], ["H", 0.3333, 0.5, 0.2401], ["H", 0.5, 0.8333, 0.2401], ["H", 0.6667, 0.6667, 0.2401], ["H", 0.6667, 0.1667, 0.2401], ["H", 0.8333, 0.5, 0.2401], ["H", 0.0, 0.8333, 0.2401], ["H", 1.0, 0.3333, 0.2401], ["O", 0.7864, 0.8347, 0.6401], ["Nb", 0.6755, 0.8899, 0.8839], ["O", 0.1655, 0.4384, 0.6498], ["O", 0.7724, 0.9639, 0.8481], ["O", 0.3571, 0.3435, 0.6396], ["O", 0.6038, 0.0776, 0.8327], ["O", 0.8222, 0.6805, 0.9664], ["O", 0.8702, 0.9903, 0.7424], ["O", 0.071, 0.2622, 0.7592], ["O", 0.0896, 0.4397, 0.8044], ["O", 0.0203, 0.9457, 0.86], ["Nb", 0.7935, 0.8791, 0.7729], ["O", 0.8165, 0.2362, 0.7985], ["O", 0.4974, 0.9638, 0.9621], ["O", 0.5004, 0.0019, 0.5946], ["Nb", 0.6988, 0.3007, 0.6704], ["O", 0.6469, 0.1668, 0.6958], ["O", 0.1965, 0.3556, 0.5962], ["O", 0.4962, 0.4985, 0.5964], ["Nb", 0.7526, 0.0587, 0.8178], ["O", 0.848, 0.1287, 0.9643], ["O", 0.6593, 0.6945, 0.7616], ["O", 0.5769, 0.4734, 0.8014], ["Nb", 0.8953, 0.0678, 0.9338], ["O", 0.8646, 0.1119, 0.6939], ["O", 0.2379, 0.2816, 0.8067], ["Nb", 0.932, 0.1749, 0.7265], ["Nb", 0.6759, 0.2976, 0.7286], ["O", 0.5827, 0.9847, 0.8799], ["O", 0.2089, 0.3559, 0.9637], ["Sc", 0.5005, 0.3229, 0.6164], ["O", 0.4889, 0.1605, 0.8908], ["Nb", 0.727, 0.5778, 0.7788], ["Nb", 0.311, 0.4607, 0.6244], ["O", 0.8206, 0.2492, 0.7383], ["Nb", 0.0177, 0.2938, 0.6712], ["O", 0.3049, 0.478, 0.9179], ["O", 0.0117, 0.6486, 0.6373], ["O", 0.5286, 0.5057, 0.9635], ["Nb", 0.4076, 0.593, 0.8814], ["O", 0.3321, 0.6646, 0.9615], ["Sc", 0.4177, 0.3567, 0.8251], ["O", 0.0158, 0.6887, 0.8701], ["Nb", 0.9414, 0.7932, 0.8838], ["O", 0.5363, 0.1858, 0.6451], ["O", 0.518, 0.1913, 0.7428], ["Nb", 0.197, 0.7358, 0.8913], ["O", 0.098, 0.824, 0.9122], ["O", 0.9466, 0.9251, 0.9169], ["O", 0.6484, 0.99, 0.6388], ["Nb", 0.0019, 0.1099, 0.8618], ["O", 0.6794, 0.4097, 0.6958], ["O", 0.3713, 0.1764, 0.5948], ["O", 0.0322, 0.473, 0.9649], ["O", 0.6852, 0.3709, 0.5939], ["Nb", 0.07, 0.2617, 0.7952], ["Nb", 0.9107, 0.421, 0.8138], ["O", 0.0963, 0.5627, 0.9133], ["O", 0.8606, 0.545, 0.7988], ["Nb", 0.8431, 0.0138, 0.6185], ["O", 0.5286, 0.4131, 0.9173], ["O", 0.839, 0.6416, 0.9201], ["O", 0.8065, 0.3628, 0.6372], ["O", 0.0127, 0.2669, 0.9251], ["O", 0.8724, 0.4051, 0.8473], ["O", 0.8103, 0.126, 0.5952], ["Nb", 0.6813, 0.5135, 0.9418], ["O", 0.3263, 0.8419, 0.639], ["O", 0.4175, 0.198, 0.8452], ["O", 0.4296, 0.4504, 0.863], ["Nb", 0.349, 0.3377, 0.9418], ["O", 0.7051, 0.9578, 0.9243], ["O", 0.9207, 0.0564, 0.7956], ["O", 0.6842, 0.5237, 0.6368], ["O", 0.6606, 0.9108, 0.7936], ["Nb", 0.5005, 0.0053, 0.6303], ["O", 0.761, 0.7548, 0.8794], ["O", 0.9579, 0.1514, 0.6442], ["O", 0.1229, 0.8289, 0.9653], ["Nb", 0.9835, 0.8152, 0.9434], ["O", 0.971, 0.0024, 0.5967], ["Nb", 0.4899, 0.8152, 0.9435], ["O", 0.9773, 0.9784, 0.9626], ["O", 0.265, 0.2053, 0.9167], ["O", 0.9653, 0.2041, 0.8345], ["O", 0.2564, 0.612, 0.8727], ["O", 0.1817, 0.2239, 0.8695], ["Sc", 0.3865, 0.2672, 0.8839], ["O", 0.699, 0.3851, 0.9617], ["O", 0.996, 0.5389, 0.5936], ["O", 0.9013, 0.3598, 0.6804], ["Nb", 0.841, 0.5177, 0.6169], ["O", 0.8096, 0.6599, 0.5959], ["O", 0.8745, 0.7822, 0.7875], ["Nb", 0.4704, 0.0618, 0.8606], ["O", 0.3554, 0.2144, 0.9657], ["O", 0.531, 0.7381, 0.8603], ["Nb", 0.1281, 0.4518, 0.9363], ["O", 0.6147, 0.7945, 0.9657], ["O", 0.882, 0.0767, 0.8913], ["Nb", 0.6591, 0.6795, 0.6217], ["O", 0.3429, 0.8083, 0.9152], ["O", 0.6775, 0.8233, 0.5953], ["O", 0.7288, 0.4713, 0.7505], ["O", 0.4845, 0.6351, 0.6358], ["O", 0.3047, 0.8931, 0.8652], ["O", 0.2835, 0.6407, 0.598], ["Nb", 0.1749, 0.711, 0.6165], ["O", 0.5322, 0.7265, 0.9093], ["O", 0.0992, 0.304, 0.705], ["O", 0.1716, 0.834, 0.5937]]}, "definitions": "The barrier for holes is the channel's valence edge less the insulator's, and that for electrons is the insulator's conduction edge less the channel's. By our own rule, the glass's valence edge passes over one filled level for every 20 anions, which in oxides usually puts it 0.2 to 0.7 eV under the highest, and with nitrogen can put it further. Its conduction edge passes over up to as many empty levels that are spread over fewer than ten atoms.", "run_times": ["r²SCAN and HSE06 on the channel's crystal (4 atoms): 11 s on 16 vCPUs (Intel Xeon).", "melt, quench and vibrations of the glass with PET-MAD, 6 runs (102 atoms): 826 to 1,678 s each on 4 vCPUs (AMD EPYC, Intel Xeon).", "r²SCAN relaxation of the glass in the DFT code, 6 runs (102 atoms): 285 to 1,384 s each on 16 vCPUs (AMD EPYC, Intel Xeon).", "levels of the glass in the DFT code, once with HSE06 and twice with dielectric-dependent PBE0, 6 runs (102 atoms): 397 to 755 s each on 16 vCPUs (AMD EPYC, Intel Xeon).", "melt and quench of the insulator on the channel with PET-MAD, 10 runs (279 atoms): 1,166 to 1,823 s each on 16 vCPUs (AMD EPYC).", "r²SCAN relaxation of the stack in the DFT code, 10 runs (369 atoms): 502 to 1,402 s each on 16 vCPUs (AMD EPYC, Intel Xeon)."]}